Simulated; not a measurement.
{"formula": "ZrO2", "space_group": "Pca2_1", "property": "spin–orbit splittings at the band edges", "method": {"name": "r²SCAN with spin–orbit coupling", "program": "dft", "known_error": "In our tests on 11 semiconductors with no atom heavier than tellurium, r²SCAN's split-off energies were typically 5% under the measured ones (in Carrier and Wei, arXiv:cond-mat/0403409), while its gaps are usually too narrow, and its spin splittings have had only one test against measurement (Sakano et al., arXiv:1205.3005)."}, "notes": ["The bands, and so the gap, were made self-consistent with spin–orbit coupling, with no atom moved.", "Coordinates of k are in the reciprocal axes of the conventional cell.", "The remaining notes are on the crystal's structure and ground state.", "The gap in r²SCAN is typically 20 to 30% too narrow, by our tests."], "values": {"r²SCAN_gap_without_the_coupling_eV": 4.4, "r²SCAN_gap_with_the_coupling_eV": 4.38, "valence_top_at": "near k = (0, 0.01, 0)", "conduction_bottom_at": "near k = (0.26, 0.41, 0.38)", "valence_spin_splitting_meV": 0, "valence_spin_splitting_coefficient_α_eV_Å": "under 0.05", "conduction_spin_splitting_meV": 31}, "measured": ["Measured on ZrO2 (phase not stated): band gap 5.8 eV.", "Measured on ZrO2 (phase not stated): band gap 5.8 eV (indirect).", "Measured on ZrO2 (phase not stated): band gap 5.8 eV (gate oxide)."], "structure": {"cell": {"a": 5.287, "b": 5.073, "c": 5.098}, "sites": [["Zr", "4a", 0.0306, 0.2335, 0], ["O", "4a", 0.1341, 0.4322, 0.3584], ["O", "4a", 0.2294, 0.9636, 0.7512]], "relaxed_in": "r²SCAN", "starting_structure": "a calculated one from the Materials Project"}, "ground_state": {"method": "r²SCAN", "program": "dft", "energy_above_hull_meV_per_atom": 17, "magnetic_order": "none"}, "notes_on_the_results": {"notes": ["Without the coupling, the valence edge at Γ has three levels within 267 meV. With it, the second pair of levels there lies 117 meV lower than the first, and the third 268 meV lower. The closest fit to one threefold level has a split-off energy of 22 meV. That doesn't count as a value, since unrelated levels can fit so small an energy by chance.", "Without the coupling, the conduction edge isn't a threefold level that lies clear of the other bands, so it gets no split-off energy.", "Spins at the valence edge: the band's two branches lie within 1 meV of each other. Near Γ they have no splitting that is linear in k, or one with a coefficient under 0.05 eV Å.", "Spins at the conduction edge: the band's two branches lie 31 meV apart. The edge is a valley away from the k-points at which time reversal makes them meet, so it has no Rashba coefficient.", "The remaining notes are on the crystal's structure and ground state.", "The crystal lies 17 meV per atom above another structure of this formula, a measured one (COD 2300296) in space group P2_1/c."]}, "run_times": {"this_property": ["r²SCAN+SOC single point with band energies (12 atoms, 72 k-points, with a search for the band edges): 2.8 min on 16 vCPUs (AMD EPYC)."]}}